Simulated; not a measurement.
{"step": "Ir(CH2CHCH2)(CO)3* → Ir(CO)3* + CH2CHCH2*", "face": "IrAl(110)", "about": "Part of a network of reactions for the thermal atomic layer deposition of IrAl on itself. The slab was cut from the crystal at rev-vdW-DF2's lattice (a = 3.006 Å), and is 6.5 Å thick, with its lowest 50% of atoms held and Al and Ir outermost. In rev-vdW-DF2 it had the lowest surface energy, by only 1 to 3%, of 8 endings of 5 low-index faces that aren't polar, each in its smallest cell, at chemical potentials midway between those of the film's equilibria with its two neighbouring solids. In rev-vdW-DF2's tests of this slab with Cl, CO and an adatom, a finer k-mesh than the energies' moved an energy of adsorption by up to 0.04 eV (2.2%), a wider cell (where the site was the same) by 0.02 eV (1.0%), and more held layers by 0.08 eV (4.1%), where the percentages are of those energies' mean size.", "method": "Plane-wave PAW DFT in our DFT code. rev-vdW-DF2 made the structures and vibrations, from starts that learned potentials proposed, and r²SCAN+rVV10, optB88-vdW and RPBE are single points on those structures. optB88-vdW is close kin to rev-vdW-DF2, so their agreement shows little, and RPBE has no dispersion, so it binds large fragments too weakly. A star marks what is adsorbed. Each fragment is alone in its cell on a clean face, where a film that grows is crowded and rough. Energies are electronic, with no zero-point energy unless they say so. The slab is Al56Ir56, with its lowest 56 atoms held, in a cell of 1.79 nm² by 25 Å, with a dipole correction. Its k-mesh is 2×2 shifted for structures and 2×2 shifted for energies, which are extrapolated from a Gaussian smearing of 0.2 eV. Each energy had a search for lower electronic states. rev-vdW-DF2's also tested for a magnet, and the other methods have spin only where it found one. Wavenumbers are with the slab held still, so by the reduced mass the stretch of a bond to one of its atoms is too low, by up to about half where that atom is much the lighter. Reactants and products are each at their lowest found, and apart, from runs that aren't among those timed here. For a metal complex that any cycle doses, a whole silane, H2, O2, O3 and N2O, that is only among the forms in which it lands from the gas. Free molecules and solids were relaxed in rev-vdW-DF2 too, in cells and meshes of their own, and each method has one cutoff for them and the slab. Atoms count as bonded within 1.22 times the sum of their covalent radii plus 0.1 Å, and hollows of different stacking aren't told apart.", "search": "The learned potential PET-MAD began 32 scans, and refined the lowest, which it also tried at 24 other places. Another learned potential climbed from 32 copies of the lowest tops. DFT tried 1 of the lowest paths, and a lower one may exist. Moves between sites and conformers are taken to be faster than the step. One calculator jumped between all these structures, which is the likely cause of any warning on its trajectory's energy.", "known_errors": ["Against 15 barriers of small molecules on Ru, Rh, Ir and NiAl, derived from measurements (three are those of functionals that match molecular beams, one of them RPBE), the mean absolute error was 0.41 eV (46% of the mean size) in rev-vdW-DF2, 0.50 (55%) in r²SCAN+rVV10, 0.35 (39%) in optB88-vdW and 0.16 (18%) in RPBE. On average rev-vdW-DF2 put the 7 from the gas 0.56 eV (77%) too low, the 5 splittings on the surface 0.29 eV (31%) too low and the 3 recombinations 0.28 eV (22%) too high. In rev-vdW-DF2, 29 differences between them of over 0.2 eV (0.87 on average) were 58% off, and 86% had the right sign. So rev-vdW-DF2 missed our pass mark (0.2 eV and 25%, with differences under 50% off and 85% right in sign). RPBE met it. Trends between faces are barely tested. No measured case had a halogen, a precursor or a large ligand, or was on Mo or a silicide.", "In all 26 whole reactions that were checked against tabulated enthalpies (of metal halides, carbonyls and RuO₄), all four methods put the way from the gaseous precursor to the film too far uphill, by a mean 1.6 to 1.9 eV a molecule (47% to 57% of the mean size). Their spread doesn't show this error, and how it's shared among the steps is unknown.", "A random 162 steps were searched again on PET-MAD alone, about three times as hard and from another seed. In rev-vdW-DF2 its top was over 0.1 eV lower (about 14% of a typical barrier) in 24, and that much higher in 11. Only 10 of the lower ones were converged saddles that lead to the products, and those were at most 0.5 eV lower.", "As a test of the program alone, VASP made r²SCAN+rVV10 single points on the same structures for 1099 steps of smaller fragments without spin. Its barriers differed from our DFT code's by a mean 0.004 eV (0.6% of their mean size), and by at most 0.03."], "outcome": "The top is a saddle that was converged on DFT's forces, with a negative curvature along its mode. DFT relaxations from its two sides gave the structures before and after it. Those could stop at 0.05 eV/Å, so either may be a shelf and no true minimum.", "top_above_the_reactants_eV": {"rev-vdW-DF2": 0.47, "r²SCAN+rVV10": 0.56, "optB88-vdW": 0.36, "RPBE": 0.27, "range": "0.29 eV, 70% of their mean size (0.20 eV without RPBE)"}, "top_above_the_free_molecule_eV": {"rev-vdW-DF2": -3.14, "r²SCAN+rVV10": -3.5, "optB88-vdW": -3.14, "RPBE": -1.42, "range": "2.08 eV, 74% of their mean size (0.36 eV without RPBE)", "signs": "agree"}, "reaction_energy_eV": {"rev-vdW-DF2": -0.46, "r²SCAN+rVV10": -0.47, "optB88-vdW": -0.42, "RPBE": -0.65, "range": "0.23 eV, 46% of their mean size (0.05 eV without RPBE)", "signs": "agree"}, "rates": {"about": "By transition-state theory, at kT/h over the highest in free energy of the top and the two sides, with no tunnelling, diffusion or count of equivalent paths. Where two fragments meet, a constant is per site, and is to be multiplied by both coverages. The adsorbate's atoms vibrate harmonically on a rigid slab, with imaginary modes and those under 50 cm⁻¹ raised to that, which understates the entropy of what is loosely bound.", "°C": [200, 300, 400], "forward": {"rev-vdW-DF2_zero_point_change_to_the_top_eV": -0.05, "rev-vdW-DF2_prefactor_over_the_top_at_300_°C_per_s": "4.8e+13", "log10_rate_constant_per_s": {"rev-vdW-DF2": [9.1, 10.0, 10.6], "r²SCAN+rVV10": [8.2, 9.2, 9.9], "optB88-vdW": [10.3, 10.9, 11.4], "RPBE": [11.2, 11.7, 12.1], "range": [3.0, 2.5, 2.2], "range_without_RPBE": [2.1, 1.7, 1.5]}}, "backward": {"rev-vdW-DF2_zero_point_change_to_the_top_eV": -0.03, "rev-vdW-DF2_prefactor_over_the_top_at_300_°C_per_s": "9.0e+12", "log10_rate_constant_per_s": {"rev-vdW-DF2": [3.4, 5.1, 6.3], "r²SCAN+rVV10": [2.3, 4.2, 5.5], "optB88-vdW": [4.9, 6.3, 7.4], "RPBE": [3.4, 5.1, 6.3], "range": [2.6, 2.1, 1.9], "range_without_RPBE": [2.6, 2.1, 1.9]}}, "from_the_gas": {"about": "Of an ideal gas that is trapped at every collision, and then either leaves or takes this step, on 15 sites a nm².", "collisions_per_site_and_s_at_10_Pa": [4500.0, 4100.0, 3800.0], "log10_chance_per_collision": {"rev-vdW-DF2": [0.0, 0.0, 0.0], "r²SCAN+rVV10": [0.0, 0.0, 0.0], "optB88-vdW": [0.0, 0.0, 0.0], "RPBE": [0.0, 0.0, 0.0], "range": [0.0, 0.0, 0.0], "range_without_RPBE": [0.0, 0.0, 0.0]}}}, "in_rev-vdW-DF2": {"apart": {"Ir(CH2CHCH2)(CO)3*": "Ir to 2 Al and 2 Ir; C to 1 Ir (×3)", "Ir(CO)3*": "Ir to 2 Al and 2 Ir; C to 1 Ir (×2)", "CH2CHCH2*": "C to 1 Ir (×3)"}, "along_the_path": {"before": {"eV_against_the_top_on_the_structures_mesh": -0.46, "parting_Ir1–C7_Å": 2.21, "bonded": "Ir to 2 Al and 2 Ir; C to 1 Ir (×3)"}, "top": {"eV_against_the_top_on_the_structures_mesh": 0.0, "parting_Ir1–C7_Å": 3.47, "bonded": "Ir to 2 Al and 2 Ir; C to 1 Ir (×3)"}, "after": {"eV_against_the_top_on_the_structures_mesh": -0.28, "parting_Ir1–C7_Å": 4.71, "bonded": "Ir to 2 Al and 2 Ir; C to 1 Ir (×3); C to 1 Al (×2)"}}, "at_the_top": {"bonds_to_the_slab_Å": {"Ir1–Al(s)": [2.4, 2.66], "Ir1–Ir(s)": [2.82, 2.84], "C2–Ir(s)": [2.21], "C12–Ir(s)": [2.03], "C14–Ir(s)": [2.05]}, "own_bonds_Å": {"C2–C5": 1.47, "C5–C7": 1.35, "Ir1–C10": 1.89, "C10–O11": 1.15, "Ir1–C12": 2.1, "C12–O13": 1.18, "Ir1–C14": 2.07, "C14–O15": 1.18}, "bader_charge_e": -1.25, "bader_charges_e": {"Ir1": -0.36, "C2": -0.12, "C5": -0.08, "C7": -0.07, "C10": 0.98, "O11": -1.09, "C12": 0.79, "O13": -1.1, "C14": 0.79, "O15": -1.1}, "work_function_eV": {"clean": 5.18, "with_it": 5.38}, "d_band_centre_of_the_bonded_atoms_when_clean_eV": -1.7, "largest_move_of_a_slab_atom_Å": 0.25, "wavenumbers_cm-1": "49i 45 51 62 72 74 88 93 125 140 175 213 221 246 324 348 384 403 417 433 442 468 473 491 534 643 724 862 911 965 1010 1061 1174 1256 1375 1417 1573 1777 1802 2016 2939 2968 3000 3059 3120", "structure_Å": "Ir1 0.00 0.00 1.78; C2 1.76 3.74 2.10; H3 0.80 3.46 2.54; H4 1.99 4.78 2.36; C5 2.85 2.86 2.56; H6 3.87 3.25 2.43; C7 2.72 1.65 3.15; H8 1.73 1.25 3.40; H9 3.59 1.05 3.44; C10 -0.87 -0.75 3.28; O11 -1.45 -1.24 4.15; C12 1.53 -1.43 1.96; O13 2.13 -1.85 2.88; C14 -1.03 1.78 2.00; O15 -1.41 2.43 2.91; Al(s) 1.53 1.11 -0.10; Al(s) -1.20 -0.85 -0.12; Ir(s) -1.03 1.89 -0.05; Ir(s) 1.47 -1.58 -0.07; Ir(s) 1.49 3.71 -0.10"}}, "notes": ["Whatever has over nine atoms other than H is in a wider cell than the rest. Each energy is taken against its own cell's clean slab."], "run_times": ["a search for a fragment's poses with the learned potential PET-MAD (127 atoms): 1,617 s on 16 vCPUs (Intel Xeon).", "a search for a step's saddles with the learned potential PET-MAD (127 atoms): 1,857 s on 16 vCPUs (Intel Xeon).", "rev-vdW-DF2 search for a saddle and its ends in our DFT code, with the learned potential PET-MAD choosing the steps (127 atoms): 1,061 s on 16 vCPUs (AMD EPYC).", "rev-vdW-DF2 relaxation of a slab in our DFT code (112 atoms): 81 s on 16 vCPUs (AMD EPYC).", "rev-vdW-DF2 single point on a slab in our DFT code, with a search for lower electronic states, 3 runs (112 to 127 atoms): 57 to 748 s each on 16 vCPUs (AMD EPYC, Intel Xeon).", "r²SCAN+rVV10 single point on a slab in our DFT code, with a search for lower electronic states, 2 runs (112 to 127 atoms): 245 to 438 s each on 16 vCPUs (AMD EPYC, Intel Xeon).", "optB88-vdW single point on a slab in our DFT code, with a search for lower electronic states, 2 runs (112 to 127 atoms): 71 to 75 s each on 16 vCPUs (AMD EPYC).", "RPBE single point on a slab in our DFT code, with a search for lower electronic states, 2 runs (112 to 127 atoms): 41 to 50 s each on 16 vCPUs (AMD EPYC).", "searches for saddles and their ends with a learned potential, and not DFT (127 atoms): 53 s on one shared H100.", "rev-vdW-DF2 force constants of an adsorbate by finite differences in our DFT code, 3 runs (127 atoms): 709 to 1,709 s each on 16 vCPUs (AMD EPYC, Intel Xeon)."]}